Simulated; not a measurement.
{"material": "Li on AlGaN₂(000-1)", "family": "contacts to nitride semiconductors", "design": {"semiconductor": "AlGaN2", "face": "(000-1)", "contact": "Li"}, "name": "Li on AlGaN₂(000-1)", "semiconductor": "AlGaN2", "semiconductor_face": "(000-1)", "contact": "Li", "contact_structure": "bcc", "contact_space_group": "Im-3m", "spin": "none, so any magnetic order is left out", "terminating_element": null, "segregated_element": null, "method": "Periodic cells of alternating semiconductor and contact, each with two interfaces and its own orientation of the contact, which takes the strain. The learned potential PET-MAD chose each cell's endings and arrangement. Our DFT code then relaxed all but the semiconductor's middle in r²SCAN (PAW, 480 eV). A barrier joins r²SCAN's Fermi level to the bulk's HSE06 band edges through the electrostatic potential in that middle, with spin–orbit coupling in the valence edge. It is the named face's, and the interface energy is the mean of that face's and the opposite one's. The interface energy is against the bulk semiconductor and the strained contact, whose strain energy is the learned potential's, at the chemical potentials given, which are in the middle of any range that is left free, and against the pure element for any added atoms. That with no reservoir has each cell at the potentials that favour it least, of those that the two crystals allow with the difference between the two mixed elements held as given. A relaxation has settled once its forces are under 0.12 eV/Å and the next step promises under 0.03 eV, or once they are under 0.35 eV/Å and two steps have gained under 0.03 eV.", "check_against_measurements": {"summary": "This method failed its comparison with measurements on such contacts. Against published electron barriers of 13 contacts on GaN and AlN, it was 1.16 eV off (root mean square), though studies of n-type and p-type layers differ by more than that among themselves. Within one study, the difference between two contacts was 1.00 eV off, which is worse than the 0.42 eV of predicting none. AlGaN₂, BN, most compounds and interface energies are unchecked. That comparison came before the search was made to favour stoichiometric faces, and a rerun of most of its cases was still worse than predicting none. The calculated gaps of GaN and AlN are 3.15 and 5.61 eV, against a measured 3.43 (Liu et al., MRS Proceedings) and 6.02 (Physical Review B 82, 075208, 2010). So these values are this method's, and aren't known to be a real contact's.", "properties": {}}, "notes": ["across this face the ordered alloy is a stack of pure planes, and each face is tried with only three of its four endings, so which parent compound's layer the contact meets, and a surplus of up to a plane, needn't be a preference", "on this polar face the barrier is rough, as the potential's slope in the semiconductor's middle is followed in a straight line to the face", "every interface is clean and at 0 K; the search lets the outer 3 to 4 Å of each crystal mix, which for a reactive metal can take up most or all of the contact, as that may be only 11 Å thick", "the search is short and can miss the lowest arrangement, and the barriers have no image lowering or band bending", "the k-mesh is shifted to leave out the zone's centre, so states at a band's very edge aren't sampled; a negative barrier means that the Fermi level lies in the band, and its size is rough", "VASP supplied the band edges' small steps from the k-mesh to the true extrema, and the spin–orbit shift", "the two mixed elements' chemical potentials differ as the energies of formation of AlN and GaN do, or as nearly as the contact allows", "in choosing the cells, any more or less N than a stoichiometric face has was priced at whichever end of the semiconductor's range of chemical potentials favours it least", "AlGaN₂ is an ordered crystal, which stands for the alloy with equal parts", "the search could add or remove outer atoms, so the element that meets the contact needn't be the one that usually ends this face"], "caution": "Some of these results are doubtful; see the notes after them.", "electron_barrier_eV": 1.55, "hole_barrier_eV": 2.64, "hse06_band_gap_eV": 4.18, "interface_energy_J_per_m2": -0.2, "interface_energy_with_no_reservoir_J_per_m2": 0.02, "values_are": "means over the cells", "cells_without_a_result": 0, "barrier_standard_error_eV": 0.27, "barrier_standard_error_is": "from the 0.27 eV by which such a contact's cells usually scatter", "chemical_potentials_against_the_elements_eV": {"Al": -2.6, "Ga": -0.65, "N": -0.65, "Li": 0.0}, "cells": [{"contact_face": "(110)", "contact_strains_percent": [6.6, -5.9], "area_angstrom2": 68.5, "formula": "Al32Ga32Li48N67", "electron_barrier_eV": 1.55, "hole_barrier_eV": 2.64, "interface_energy_J_per_m2": -0.2, "rough_electron_barrier_at_the_opposite_face_eV": 2.1, "k_mesh": [4, 4, 1], "largest_force_eV_per_angstrom": 0.084, "relaxation_settled": true, "thickest_mixed_layer_angstrom": 0.4, "contact_atoms": 48, "contact_atoms_over_3.6_angstrom_from_the_semiconductors": 25, "structure_from_the_learned_potential": {"lattice_angstrom": [[6.291, 0.0, 0.0], [0.0, 10.896, 0.0], [0.778, -5.902, 33.892]], "species": ["Li", "Li", "Li", "Li", "Li", "Li", "Li", "Li", "N", "N", "N", "Li", "Li", "Li", "Li", "Li", "Li", "Li", "Li", "Ga", "Ga", "Ga", "N", "N", "N", "N", "N", "N", "N", "N", "Ga", "Ga", "Ga", "Ga", "Ga", "Al", "Al", "Al", "Al", "Al", "Al", "Al", "Al", "N", "N", "N", "N", "N", "N", "N", "N", "Ga", "Ga", "Ga", "Ga", "Ga", "Ga", "Ga", "Ga", "N", "N", "N", "N", "N", "N", "N", "N", "Al", "Al", "Al", "Al", "Al", "Al", "Al", "Al", "N", "N", "N", "N", "N", "N", "N", "N", "Ga", "Ga", "Ga", "Ga", "Ga", "Ga", "Ga", "Ga", "N", "N", "N", "N", "N", "N", "N", "N", "Al", "Al", "Al", "Al", "Al", "Al", "Al", "Al", "N", "N", "N", "N", "N", "N", "N", "N", "Ga", "Ga", "Ga", "Ga", "Ga", "Ga", "Ga", "Ga", "N", "N", "N", "N", "N", "N", "N", "N", "Al", "Al", "Al", "Al", "Al", "Al", "Al", "Al", "N", "N", "N", "N", "N", "N", "N", "N", "Li", "Li", "Li", "Li", "Li", "Li", "Li", "Li", "Li", "Li", "Li", "Li", "Li", "Li", "Li", "Li", "Li", "Li", "Li", "Li", "Li", "Li", "Li", "Li", "Li", "Li", "Li", "Li", "Li", "Li", "Li", "Li"], "cartesian_positions_angstrom": [[4.808, 4.262, -11.639], [4.421, 9.657, -11.412], [1.684, 4.919, -11.462], [2.828, 1.735, -11.382], [0.271, 7.097, -11.336], [0.159, 1.545, -11.364], [1.755, 10.084, -10.993], [3.034, 7.343, -10.978], [1.547, 0.958, -10.047], [1.567, 6.285, -10.046], [3.21, 9.088, -10.006], [3.271, 0.091, -9.633], [1.494, 2.851, -9.679], [1.529, 8.182, -9.577], [6.209, 5.366, -9.65], [6.199, 10.872, -9.605], [3.227, 5.333, -9.644], [4.829, 8.166, -9.572], [4.689, 2.695, -9.607], [1.572, 0.932, -8.042], [1.574, 6.319, -8.033], [3.166, 9.092, -8.022], [1.551, 2.7, -7.271], [0.029, 0.018, -7.288], [1.615, 8.14, -7.334], [3.115, -0.004, -7.315], [6.306, 5.464, -7.272], [3.125, 5.45, -7.282], [4.702, 2.731, -7.224], [4.715, 8.186, -7.291], [-0.029, 3.634, -7.902], [3.129, 3.614, -7.903], [4.719, 0.927, -7.884], [0.028, 9.085, -7.885], [4.713, 6.347, -7.941], [6.298, 5.455, -5.366], [1.59, 8.161, -5.403], [0.013, 0.004, -5.371], [1.568, 2.716, -5.364], [3.139, 5.453, -5.372], [4.716, 8.175, -5.378], [3.135, 10.891, -5.393], [4.714, 2.726, -5.333], [4.716, 6.357, -4.822], [0.011, 9.076, -4.836], [4.715, 0.898, -4.822], [0.0, 3.634, -4.811], [1.574, 6.36, -4.814], [3.145, 9.079, -4.826], [1.576, 0.906, -4.812], [3.137, 3.636, -4.812], [4.718, 6.356, -2.846], [0.0, 9.08, -2.846], [4.718, 0.908, -2.846], [0.0, 3.632, -2.846], [1.573, 6.356, -2.846], [3.145, 9.08, -2.846], [1.573, 0.908, -2.846], [3.145, 3.632, -2.846], [6.291, 5.448, -2.178], [1.573, 8.172, -2.178], [0.0, 0.0, -2.178], [1.573, 2.724, -2.178], [3.145, 5.448, -2.178], [4.718, 8.172, -2.178], [3.145, 10.896, -2.178], [4.718, 2.724, -2.178], [6.291, 5.448, -0.286], [1.573, 8.172, -0.286], [0.0, 0.0, -0.286], [1.573, 2.724, -0.286], [3.145, 5.448, -0.286], [4.718, 8.172, -0.286], [3.145, 10.896, -0.286], [4.718, 2.724, -0.286], [4.718, 6.356, 0.286], [0.0, 9.08, 0.286], [4.718, 0.908, 0.286], [0.0, 3.632, 0.286], [1.573, 6.356, 0.286], [3.145, 9.08, 0.286], [1.573, 0.908, 0.286], [3.145, 3.632, 0.286], [4.718, 6.356, 2.252], [0.0, 9.08, 2.252], [4.718, 0.908, 2.252], [0.0, 3.632, 2.252], [1.573, 6.356, 2.252], [3.145, 9.08, 2.252], [1.573, 0.908, 2.252], [3.145, 3.632, 2.252], [6.291, 5.448, 2.919], [1.573, 8.172, 2.919], [0.0, 0.0, 2.919], [1.573, 2.724, 2.919], [3.145, 5.448, 2.919], [4.718, 8.172, 2.919], [3.145, 10.896, 2.919], [4.718, 2.724, 2.919], [6.292, 5.448, 4.807], [1.573, 8.173, 4.807], [0.001, 0.0, 4.807], [1.574, 2.724, 4.807], [3.146, 5.448, 4.807], [4.718, 8.172, 4.807], [3.146, 10.896, 4.807], [4.719, 2.724, 4.807], [4.718, 6.356, 5.393], [-0.001, 9.08, 5.393], [4.718, 0.908, 5.393], [-0.0, 3.632, 5.393], [1.573, 6.356, 5.393], [3.145, 9.08, 5.393], [1.572, 0.908, 5.393], [3.146, 3.632, 5.393], [1.573, 0.909, 7.344], [4.718, 0.909, 7.344], [3.145, 9.082, 7.345], [-0.001, 9.082, 7.345], [3.146, 3.633, 7.345], [6.291, 3.633, 7.345], [4.718, 6.357, 7.345], [1.573, 6.357, 7.345], [-0.0, 0.001, 8.022], [3.145, 0.002, 8.022], [1.572, 8.174, 8.022], [4.717, 8.174, 8.022], [1.573, 2.725, 8.022], [4.718, 2.725, 8.022], [3.145, 5.449, 8.022], [6.29, 5.449, 8.022], [3.147, 0.002, 9.897], [0.002, 0.002, 9.897], [4.719, 8.174, 9.897], [1.575, 2.725, 9.897], [1.574, 8.174, 9.897], [4.72, 2.726, 9.897], [3.148, 5.45, 9.897], [6.293, 5.45, 9.897], [0.0, 9.081, 10.586], [3.146, 9.081, 10.587], [1.574, 0.909, 10.587], [4.719, 0.909, 10.587], [3.147, 3.633, 10.587], [6.293, 3.633, 10.587], [4.72, 6.357, 10.587], [1.574, 6.357, 10.587], [1.57, 9.989, 11.788], [4.715, 9.989, 11.786], [3.144, 1.817, 11.787], [6.288, 1.816, 11.787], [-0.004, 7.265, 11.786], [3.143, 7.265, 11.786], [4.715, 4.54, 11.786], [1.571, 4.541, 11.786], [3.974, 3.161, 14.866], [0.805, 3.156, 14.846], [5.539, 5.87, 14.845], [2.389, 5.887, 14.861], [2.388, 0.447, 14.862], [5.547, 0.422, 14.855], [3.98, 8.613, 14.85], [0.807, 8.601, 14.852], [3.958, 6.784, 17.318], [0.78, 6.786, 17.347], [5.539, 9.536, 17.404], [7.071, 1.372, 17.369], [5.522, 4.081, 17.391], [2.385, 9.484, 17.271], [3.977, 1.322, 17.319], [2.35, 4.027, 17.304], [3.917, 8.56, 19.819], [0.904, 8.557, 19.857], [2.362, 0.405, 19.696], [0.786, 3.174, 19.989], [5.465, 5.883, 19.962], [5.49, 0.464, 20.018], [3.86, 3.122, 19.779], [2.378, 5.804, 19.721]]}, "structure_relaxed_in_r2scan": {"lattice_angstrom": [[6.291, 0.0, 0.0], [0.0, 10.896, 0.0], [0.791, -5.884, 33.599]], "species": ["Li", "Li", "Li", "Li", "Li", "Li", "Li", "Li", "N", "N", "N", "Li", "Li", "Li", "Li", "Li", "Li", "Li", "Li", "Ga", "Ga", "Ga", "N", "N", "N", "N", "N", "N", "N", "N", "Ga", "Ga", "Ga", "Ga", "Ga", "Al", "Al", "Al", "Al", "Al", "Al", "Al", "Al", "N", "N", "N", "N", "N", "N", "N", "N", "Ga", "Ga", "Ga", "Ga", "Ga", "Ga", "Ga", "Ga", "N", "N", "N", "N", "N", "N", "N", "N", "Al", "Al", "Al", "Al", "Al", "Al", "Al", "Al", "N", "N", "N", "N", "N", "N", "N", "N", "Ga", "Ga", "Ga", "Ga", "Ga", "Ga", "Ga", "Ga", "N", "N", "N", "N", "N", "N", "N", "N", "Al", "Al", "Al", "Al", "Al", "Al", "Al", "Al", "N", "N", "N", "N", "N", "N", "N", "N", "Ga", "Ga", "Ga", "Ga", "Ga", "Ga", "Ga", "Ga", "N", "N", "N", "N", "N", "N", "N", "N", "Al", "Al", "Al", "Al", "Al", "Al", "Al", "Al", "N", "N", "N", "N", "N", "N", "N", "N", "Li", "Li", "Li", "Li", "Li", "Li", "Li", "Li", "Li", "Li", "Li", "Li", "Li", "Li", "Li", "Li", "Li", "Li", "Li", "Li", "Li", "Li", "Li", "Li", "Li", "Li", "Li", "Li", "Li", "Li", "Li", "Li"], "cartesian_positions_angstrom": [[4.749, 4.447, -11.705], [4.395, 9.68, -11.374], [1.643, 4.878, -11.362], [2.858, 1.722, -11.3], [0.27, 7.087, -11.299], [0.251, 1.615, -11.337], [1.756, 10.093, -10.993], [2.979, 7.36, -11.011], [1.549, 0.957, -10.022], [1.557, 6.292, -10.019], [3.19, 9.078, -9.993], [3.246, 0.067, -9.598], [1.527, 2.826, -9.613], [1.524, 8.18, -9.572], [6.213, 5.363, -9.624], [6.194, 10.882, -9.648], [3.223, 5.372, -9.621], [4.801, 8.134, -9.607], [4.73, 2.737, -9.688], [1.564, 0.915, -8.034], [1.571, 6.327, -8.02], [3.161, 9.081, -8.019], [1.565, 2.71, -7.28], [0.017, 0.015, -7.273], [1.593, 8.152, -7.32], [3.133, 0.001, -7.315], [6.307, 5.453, -7.26], [3.131, 5.445, -7.275], [4.71, 2.73, -7.195], [4.709, 8.177, -7.271], [-0.034, 3.626, -7.927], [3.16, 3.614, -7.94], [4.73, 0.948, -7.94], [-0.001, 9.09, -7.952], [4.722, 6.347, -7.947], [6.296, 5.452, -5.376], [1.579, 8.168, -5.415], [0.006, 0.002, -5.384], [1.571, 2.719, -5.387], [3.14, 5.45, -5.385], [4.715, 8.174, -5.385], [3.141, 10.895, -5.411], [4.715, 2.724, -5.335], [4.717, 6.356, -4.805], [0.006, 9.078, -4.814], [4.716, 0.9, -4.801], [0.005, 3.635, -4.794], [1.574, 6.362, -4.803], [3.142, 9.084, -4.813], [1.577, 0.908, -4.804], [3.137, 3.637, -4.795], [4.718, 6.356, -2.846], [0.0, 9.08, -2.846], [4.718, 0.908, -2.846], [0.0, 3.632, -2.846], [1.573, 6.356, -2.846], [3.145, 9.08, -2.846], [1.573, 0.908, -2.846], [3.145, 3.632, -2.846], [6.291, 5.448, -2.178], [1.573, 8.172, -2.178], [0.0, 0.0, -2.178], [1.573, 2.724, -2.178], [3.145, 5.448, -2.178], [4.718, 8.172, -2.178], [3.145, 10.896, -2.178], [4.718, 2.724, -2.178], [6.291, 5.448, -0.286], [1.573, 8.172, -0.286], [0.0, 0.0, -0.286], [1.573, 2.724, -0.286], [3.145, 5.448, -0.286], [4.718, 8.172, -0.286], [3.145, 10.896, -0.286], [4.718, 2.724, -0.286], [4.718, 6.356, 0.286], [0.0, 9.08, 0.286], [4.718, 0.908, 0.286], [0.0, 3.632, 0.286], [1.573, 6.356, 0.286], [3.145, 9.08, 0.286], [1.573, 0.908, 0.286], [3.145, 3.632, 0.286], [4.718, 6.356, 2.252], [0.0, 9.08, 2.252], [4.718, 0.908, 2.252], [0.0, 3.632, 2.252], [1.573, 6.356, 2.252], [3.145, 9.08, 2.252], [1.573, 0.908, 2.252], [3.145, 3.632, 2.252], [6.291, 5.448, 2.919], [1.573, 8.172, 2.919], [0.0, 0.0, 2.919], [1.573, 2.724, 2.919], [3.145, 5.448, 2.919], [4.718, 8.172, 2.919], [3.145, 10.896, 2.919], [4.718, 2.724, 2.919], [6.294, 5.448, 4.812], [1.575, 8.172, 4.812], [0.003, -0.0, 4.812], [1.575, 2.724, 4.812], [3.148, 5.447, 4.812], [4.721, 8.171, 4.812], [3.148, 10.895, 4.812], [4.721, 2.723, 4.812], [4.721, 6.355, 5.391], [0.002, 9.08, 5.391], [4.721, 0.907, 5.391], [0.002, 3.632, 5.391], [1.576, 6.357, 5.391], [3.149, 9.08, 5.391], [1.576, 0.909, 5.391], [3.149, 3.632, 5.391], [1.578, 0.905, 7.352], [4.724, 0.905, 7.352], [3.151, 9.077, 7.352], [0.006, 9.077, 7.352], [3.151, 3.629, 7.352], [6.296, 3.629, 7.352], [4.724, 6.353, 7.352], [1.578, 6.353, 7.352], [0.006, -0.003, 8.014], [3.151, -0.003, 8.015], [1.579, 8.169, 8.015], [4.724, 8.169, 8.015], [1.578, 2.721, 8.014], [4.724, 2.721, 8.014], [3.151, 5.445, 8.014], [6.297, 5.445, 8.015], [3.154, -0.002, 9.904], [0.008, -0.002, 9.904], [4.726, 8.169, 9.904], [1.581, 2.721, 9.904], [1.581, 8.169, 9.904], [4.726, 2.721, 9.904], [3.154, 5.445, 9.904], [6.299, 5.444, 9.904], [0.009, 9.078, 10.561], [3.154, 9.078, 10.562], [1.582, 0.906, 10.561], [4.727, 0.906, 10.56], [3.154, 3.629, 10.56], [6.3, 3.629, 10.56], [4.727, 6.354, 10.561], [1.582, 6.354, 10.561], [1.579, 9.988, 11.83], [4.726, 9.989, 11.828], [3.154, 1.818, 11.832], [6.298, 1.816, 11.832], [0.008, 7.261, 11.829], [3.153, 7.259, 11.831], [4.725, 4.537, 11.832], [1.582, 4.539, 11.834], [3.896, 3.213, 14.814], [0.729, 3.205, 14.796], [5.469, 5.914, 14.799], [2.319, 5.93, 14.817], [2.314, 0.483, 14.804], [5.475, 0.463, 14.801], [3.911, 8.648, 14.808], [0.741, 8.645, 14.81], [3.936, 6.729, 17.242], [0.755, 6.74, 17.259], [5.505, 9.48, 17.307], [7.059, 1.321, 17.263], [5.498, 4.042, 17.314], [2.359, 9.442, 17.205], [3.939, 1.283, 17.216], [2.311, 3.984, 17.232], [3.888, 8.582, 19.683], [0.88, 8.592, 19.706], [2.373, 0.44, 19.579], [0.772, 3.219, 19.817], [5.495, 5.955, 19.823], [5.499, 0.547, 19.754], [3.858, 3.16, 19.618], [2.375, 5.845, 19.58]]}}], "notes_on_the_results": {"notes": ["a negative interface energy may mean that the two crystals gain by reacting, or may come from where a free chemical potential was put in its range. The barrier is that of the arrangements found, and another search could give a different one", "the search could add or remove atoms at the chemical potentials given, as if from a reservoir, and the interface energy includes what that gained; had the two crystals been their only source, with pure elements left over or the alloy's proportions shifted, the same cells would give 0.02 J/m², or less if those elements reacted in turn", "in cell 1 the thin contact has sheared, changed its structure or lost its order, as most atoms in its middle have left its crystal's sites, and the interface energy includes what that gained"]}, "run_times": ["structure search with the learned potential PET-MAD (179 atoms): 1,051 s on 16 vCPUs (AMD EPYC).", "r²SCAN relaxation in our DFT code (179 atoms): 234 s on 16 vCPUs (AMD EPYC).", "r²SCAN single point in our DFT code (179 atoms): 387 s on 16 vCPUs (AMD EPYC)."]}